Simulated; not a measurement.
{"step": "SiHOC(CF3)(CHC(CF3)(O))* → hfac* + SiH*", "abbreviations": {"hfac": "hexafluoroacetylacetonate, C5HO2F6"}, "face": "Rh(111)", "about": "Part of a network of reactions for the thermal atomic layer deposition of Rh on itself. The slab was cut from the crystal at rev-vdW-DF2's lattice (a = 3.811 Å), and is 6.6 Å thick, with its lowest 50% of atoms held. In rev-vdW-DF2's tests of this slab with Cl, CO and an adatom, a finer k-mesh than the energies' moved an energy of adsorption by up to 0.01 eV (0.6%), a wider cell (where the site was the same) by 0.04 eV (2.1%), and more held layers by 0.06 eV (3.0%), where the percentages are of those energies' mean size. The clean slab has no moment in rev-vdW-DF2, but r²SCAN+rVV10 has a magnetic state that is 3 meV an atom lower, which isn't used.", "method": "Plane-wave PAW DFT in our DFT code. rev-vdW-DF2 made the structures and vibrations, from starts that learned potentials proposed, and r²SCAN+rVV10, optB88-vdW and RPBE are single points on those structures. optB88-vdW is close kin to rev-vdW-DF2, so their agreement shows little, and RPBE has no dispersion, so it binds large fragments too weakly. A star marks what is adsorbed. Each fragment is alone in its cell on a clean face, where a film that grows is crowded and rough. Energies are electronic, with no zero-point energy unless they say so. The slab is Rh100, with its lowest 50 atoms held, in a cell of 1.57 nm² by 25 Å, with a dipole correction. Its k-mesh is 2×2 shifted for structures and 3×3 for energies, which are extrapolated from a Gaussian smearing of 0.2 eV. Each energy had a search for lower electronic states. rev-vdW-DF2's also tested for a magnet, and the other methods have spin only where it found one. Wavenumbers are with the slab held still, so by the reduced mass the stretch of a bond to one of its atoms is too low, by up to about half where that atom is much the lighter. Reactants and products are each at their lowest found, and apart, from runs that aren't among those timed here. Atoms count as bonded within 1.22 times the sum of their covalent radii plus 0.1 Å, and hollows of different stacking aren't told apart.", "search": "The learned potential PET-MAD began 18 scans and 40 guesses with the bonds half made, and refined the lowest, which it also tried at 24 other places. Another learned potential climbed from 32 copies of the lowest tops. DFT tried 3 of the lowest paths, and a lower one may exist. Moves between sites and conformers are taken to be faster than the step. One calculator jumped between all these structures, which is the likely cause of any warning on its trajectory's energy.", "known_errors": ["Against 15 barriers of small molecules on Ru, Rh, Ir and NiAl, derived from measurements (three are those of functionals that match molecular beams, one of them RPBE), the mean absolute error was 0.41 eV (46% of the mean size) in rev-vdW-DF2, 0.50 (55%) in r²SCAN+rVV10, 0.35 (39%) in optB88-vdW and 0.16 (18%) in RPBE. On average rev-vdW-DF2 put the 7 from the gas 0.56 eV (77%) too low, the 5 splittings on the surface 0.29 eV (31%) too low and the 3 recombinations 0.28 eV (22%) too high. In rev-vdW-DF2, 29 differences between them of over 0.2 eV (0.87 on average) were 58% off, and 86% had the right sign. So rev-vdW-DF2 missed our pass mark (0.2 eV and 25%, with differences under 50% off and 85% right in sign). RPBE met it. Trends between faces are barely tested. No measured case had a halogen, a precursor or a large ligand, or was on Mo or a silicide.", "A random 162 steps were searched again on PET-MAD alone, about three times as hard and from another seed. In rev-vdW-DF2 its top was over 0.1 eV lower (about 14% of a typical barrier) in 24, and that much higher in 11. Only 10 of the lower ones were converged saddles that lead to the products, and those were at most 0.5 eV lower.", "As a test of the program alone, VASP made r²SCAN+rVV10 single points on the same structures for 1099 steps of smaller fragments without spin. Its barriers differed from our DFT code's by a mean 0.004 eV (0.6% of their mean size), and by at most 0.03."], "outcome": "The top is a saddle that was converged on DFT's forces, with a negative curvature along its mode. DFT relaxations from its two sides gave the structures before and after it. Those could stop at 0.05 eV/Å, so either may be a shelf and no true minimum.", "top_above_the_reactants_eV": {"rev-vdW-DF2": 0.62, "r²SCAN+rVV10": 0.7, "optB88-vdW": 0.62, "RPBE": 0.59, "range": "0.11 eV, 17% of their mean size (0.08 eV without RPBE)"}, "reaction_energy_eV": {"rev-vdW-DF2": 0.27, "r²SCAN+rVV10": 0.23, "optB88-vdW": 0.29, "RPBE": 0.21, "range": "0.08 eV, 32% of their mean size (0.06 eV without RPBE)", "signs": "agree"}, "rates": {"about": "By transition-state theory, at kT/h over the highest in free energy of the top and the two sides, with no tunnelling, diffusion or count of equivalent paths. Where two fragments meet, a constant is per site, and is to be multiplied by both coverages. The adsorbate's atoms vibrate harmonically on a rigid slab, with imaginary modes and those under 50 cm⁻¹ raised to that, which understates the entropy of what is loosely bound.", "°C": [200, 300, 400], "forward": {"rev-vdW-DF2_zero_point_change_to_the_top_eV": -0.04, "rev-vdW-DF2_prefactor_over_the_top_at_300_°C_per_s": "5.7e+12", "log10_rate_constant_per_s": {"rev-vdW-DF2": [6.6, 7.7, 8.5], "r²SCAN+rVV10": [5.7, 7.0, 7.9], "optB88-vdW": [6.6, 7.7, 8.5], "RPBE": [6.9, 8.0, 8.7], "range": [1.2, 1.0, 0.8], "range_without_RPBE": [0.9, 0.7, 0.6]}}, "backward": {"rev-vdW-DF2_zero_point_change_to_the_top_eV": -0.01, "rev-vdW-DF2_prefactor_over_the_top_at_300_°C_per_s": "4.2e+12", "log10_rate_constant_per_s": {"rev-vdW-DF2": [9.0, 9.6, 10.1], "r²SCAN+rVV10": [7.6, 8.5, 9.1], "optB88-vdW": [9.2, 9.8, 10.2], "RPBE": [8.7, 9.4, 9.9], "range": [1.6, 1.3, 1.1], "range_without_RPBE": [1.6, 1.3, 1.1]}}}, "in_rev-vdW-DF2": {"apart": {"SiHOC(CF3)(CHC(CF3)(O))*": "O to 2 Rh; C to 1 Rh (×3); Si to 3 Rh", "hfac*": "O to 1 Rh; C to 1 Rh (×3); O to 2 Rh", "SiH*": "Si to 3 Rh"}, "along_the_path": {"before": {"eV_against_the_top_on_the_structures_mesh": -0.45, "parting_O6–Si7_Å": 1.74, "bonded": "O to 1 Rh (×2); C to 1 Rh (×3); Si to 3 Rh"}, "top": {"eV_against_the_top_on_the_structures_mesh": 0.0, "parting_O6–Si7_Å": 2.35, "bonded": "O to 1 Rh (×2); C to 1 Rh (×3); Si to 3 Rh"}, "after": {"eV_against_the_top_on_the_structures_mesh": -0.06, "parting_O6–Si7_Å": 2.83, "bonded": "O to 1 Rh (×2); C to 1 Rh (×3); Si to 3 Rh"}}, "at_the_top": {"bonds_to_the_slab_Å": {"O1–Rh(s)": [2.06], "C2–Rh(s)": [2.19], "C3–Rh(s)": [2.17], "C5–Rh(s)": [2.19], "O6–Rh(s)": [2.12], "Si7–Rh(s)": [2.28, 2.29, 2.49]}, "own_bonds_Å": {"O1–C2": 1.32, "C2–C3": 1.46, "C3–C5": 1.48, "C5–O6": 1.36, "Si7–H8": 1.49, "C5–C9": 1.54, "C9–F10": 1.35, "C9–F11": 1.36, "C9–F12": 1.35, "C2–C13": 1.54, "C13–F14": 1.35, "C13–F15": 1.36, "C13–F16": 1.36}, "bader_charge_e": -0.1, "bader_charges_e": {"O1": -0.98, "C2": 0.65, "C3": -0.09, "C5": 0.53, "O6": -1.0, "Si7": 1.61, "C9": 1.74, "F10": -0.64, "F11": -0.61, "F12": -0.64, "C13": 1.73, "F14": -0.61, "F15": -0.64, "F16": -0.64}, "work_function_eV": {"clean": 5.42, "with_it": 5.61}, "d_band_centre_of_the_bonded_atoms_when_clean_eV": -1.77, "largest_move_of_a_slab_atom_Å": 0.18, "wavenumbers_cm-1": "137i 53 55 60 63 67 82 103 150 183 197 226 239 244 299 308 350 369 377 419 439 447 471 484 507 543 556 587 605 633 676 713 764 801 894 967 1005 1058 1069 1084 1094 1154 1184 1194 1267 1373 2128 3059", "structure_Å": "O1 0.00 0.00 2.07; C2 -0.93 -0.94 2.19; C3 -0.75 -2.38 2.16; H4 -1.57 -2.95 2.59; C5 0.53 -3.12 2.10; O6 1.66 -2.36 2.03; Si7 3.86 -3.10 1.72; H8 4.01 -3.16 3.20; C9 0.63 -4.21 3.19; F10 -0.47 -5.00 3.22; F11 0.74 -3.63 4.41; F12 1.72 -5.00 3.03; C13 -2.11 -0.47 3.06; F14 -1.71 -0.37 4.34; F15 -2.56 0.76 2.69; F16 -3.18 -1.31 3.03; Rh(s) 0.12 0.62 0.11; Rh(s) -1.29 -1.69 0.17; Rh(s) 0.12 -4.01 0.15; Rh(s) 1.54 -1.71 0.02; Rh(s) 5.52 -4.04 0.10; Rh(s) 4.19 -1.61 0.03; Rh(s) 2.78 -4.12 -0.03"}}, "notes": ["Whatever has over nine atoms other than H is in a wider cell than the rest. Each energy is taken against its own cell's clean slab."], "run_times": ["a search for a fragment's poses with the learned potential PET-MAD (116 atoms): 1,521 s on 16 vCPUs (Intel Xeon).", "a search for a step's saddles with the learned potential PET-MAD (116 atoms): 1,925 s on 16 vCPUs (Intel Xeon).", "rev-vdW-DF2 search for a saddle and its ends in our DFT code, with the learned potential PET-MAD choosing the steps, 2 runs (116 atoms): 1,016 to 2,080 s each on 16 vCPUs (Intel Xeon).", "rev-vdW-DF2 relaxation of a slab in our DFT code (100 atoms): 59 s on 16 vCPUs (AMD EPYC).", "rev-vdW-DF2 single point on a slab in our DFT code, with a search for lower electronic states, 3 runs (100 to 116 atoms): 37 to 919 s each on 16 vCPUs (AMD EPYC).", "r²SCAN+rVV10 single point on a slab in our DFT code, with a search for lower electronic states, 2 runs (100 to 116 atoms): 352 to 1,280 s each on 16 vCPUs (AMD EPYC, Intel Xeon).", "optB88-vdW single point on a slab in our DFT code, with a search for lower electronic states, 2 runs (100 to 116 atoms): 75 to 118 s each on 16 vCPUs (AMD EPYC).", "RPBE single point on a slab in our DFT code, with a search for lower electronic states, 2 runs (100 to 116 atoms): 57 to 92 s each on 16 vCPUs (AMD EPYC).", "searches for saddles and their ends with a learned potential, and not DFT (116 atoms): 25 s on one shared H100.", "rev-vdW-DF2 force constants of an adsorbate by finite differences in our DFT code, 3 runs (116 atoms): 1,660 to 6,205 s each on 16 vCPUs (AMD EPYC, Intel Xeon)."]}